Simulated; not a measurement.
{"formula": "C14H13IN2O5", "space_group": "Cc", "property": "band gap", "method": {"name": "HSE06, without phonons or spin–orbit coupling, but for the values that name the coupling", "program": "dft", "known_error": "In our tests on crystals of molecules or rare-gas atoms, HSE06's gap was 2 to 4.6 eV narrower than our G₀W₀'s and 3.8 narrower than one measured band gap, though 0.3 above one edge of absorption."}, "notes": ["The change that spin–orbit coupling makes to the gap is from HSE06 made self-consistent with it.", "Coordinates of k are in the reciprocal axes of the conventional cell."], "values": {"band_gap_eV": 4.03, "gap_type": "indirect, but nearly direct", "valence_top_at": "zone-boundary point k = (0.5, 0.5, 0)", "conduction_bottom_at": "zone-boundary point k = (1, 0, 0)", "least_direct_gap_eV": 4.04, "least_direct_gap_at": "zone-boundary point k = (0.5, 0.5, 0)", "band_gap_with_spin_orbit_eV": 3.97, "least_direct_gap_with_spin_orbit_eV": 3.98}, "structure": {"cell": {"a": 22.626, "b": 9.574, "c": 6.869, "beta": 107.86}, "sites": [["C", "4a", 0, 0.0538, 0], ["C", "4a", 0.0191, 0.174, 0.5138], ["C", "4a", 0.1332, 0.1444, 0.5563], ["C", "4a", 0.1424, 0.2233, 0.3981], ["C", "4a", 0.1674, 0.3604, 0.0767], ["C", "4a", 0.1817, 0.098, 0.7212], ["C", "4a", 0.2032, 0.2508, 0.402], ["C", "4a", 0.242, 0.1306, 0.7249], ["C", "4a", 0.253, 0.2048, 0.5663], ["C", "4a", 0.3131, 0.4424, 0.0226], ["C", "4a", 0.392, 0.1489, 0.3706], ["C", "4a", 0.4063, 0.3807, 0.964], ["C", "4a", 0.4707, 0.4214, 0.9874], ["C", "4a", 0.4771, 0.3004, 0.4836], ["H", "4a", 0.1028, 0.253, 0.2704], ["H", "4a", 0.1398, 0.4412, 0.1203], ["H", "4a", 0.1376, 0.2719, 0.0096], ["H", "4a", 0.1724, 0.038, 0.8419], ["H", "4a", 0.1884, 0.4025, -0.0338], ["H", "4a", 0.2811, 0.0981, 0.8529], ["H", "4a", 0.3001, 0.2276, 0.5692], ["H", "4a", 0.287, 0.4046, 0.8713], ["H", "4a", 0.2927, 0.4623, 0.5584], ["H", "4a", 0.3143, 0.3625, 0.1363], ["H", "4a", 0.3427, 0.1596, 0.2915], ["H", "4a", 0.4, 0.1076, 0.5245], ["H", "4a", 0.4139, 0.0818, 0.2846], ["O", "4a", 0.0109, 0.298, 0.0535], ["O", "4a", 0.2179, 0.3176, 0.249], ["O", "4a", 0.3752, 0.4794, 0.0293], ["O", "4a", 0.3842, 0.2683, 0.8975], ["O", "4a", 0.417, 0.2883, 0.3826], ["N", "4a", 0.0607, 0.0398, 0.0279], ["N", "4a", 0.0715, 0.0984, 0.5373], ["I", "4a", 0.0198, 0.3879, 0.548]], "relaxed_in": "r²SCAN+rVV10", "starting_structure": "a measured one from the Crystallography Open Database"}, "ground_state": {"method": "r²SCAN+rVV10", "program": "dft", "energy_above_hull_meV_per_atom": 311, "band_gap_eV": 3.19, "band_gap_with_spin_orbit_eV": 3.14, "magnetic_order": "none"}, "notes_on_the_results": {"notes": ["The remaining notes are on the crystal's structure and ground state.", "Its volume ends 8% smaller than in the measured structure from which it began. The calculation leaves out thermal and zero-point expansion."]}, "run_times": {"this_property": ["HSE06 single point with band energies, 2 runs (70 atoms, 9 k-points): 33 s (bands at 5 k-points) and 68 s (bands at 3 k-points) on 16 vCPUs.", "HSE06+SOC single point with band energies (70 atoms, 9 k-points, bands at 3 k-points): 11 min on 32 vCPUs (Intel Xeon).", "Together these used 6.5 vCPU-hours."]}}